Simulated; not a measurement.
{"formula": "BaSiO3", "space_group": "P-1", "property": "band gap", "method": {"name": "HSE06, without phonons or spin–orbit coupling, but for the values that name the coupling", "program": "dft"}, "notes": ["Coordinates of k are in the reciprocal axes of the conventional cell."], "caution": "The crystal's structure or ground state is in some doubt; see the notes after the results.", "structure": {"cell": {"a": 7.253, "b": 7.297, "c": 10.148, "alpha": 83.79, "beta": 69.52, "gamma": 75.51}, "sites": [["Ba", "2i", 0.1025, 0.4141, 0.1566], ["Ba", "2i", 0.249, 0.2607, 0.5067], ["Ba", "2i", 0.2701, 0.9133, 0.8454], ["Si", "2i", 0.1717, 0.8742, 0.2087], ["Si", "2i", 0.2662, 0.7685, 0.4748], ["Si", "2i", 0.4858, 0.4521, 0.7877], ["O", "2i", 0.0119, 0.2256, 0.7693], ["O", "2i", 0.107, 0.6405, 0.5521], ["O", "2i", 0.147, 0.057, 0.107], ["O", "2i", 0.185, 0.9243, 0.3603], ["O", "2i", 0.2523, 0.5188, 0.8811], ["O", "2i", 0.3312, 0.8799, 0.5727], ["O", "2i", 0.3916, 0.7233, 0.1322], ["O", "2i", 0.4081, 0.3708, 0.2422], ["O", "2i", 0.4819, 0.6391, 0.3644]], "relaxed_in": "r²SCAN", "starting_structure": "a calculated one from the Alexandria database"}, "values": {"band_gap_eV": 5.94, "gap_type": "direct", "valence_top_at": "Γ", "conduction_bottom_at": "Γ", "least_direct_gap_eV": 5.94, "band_gap_with_spin_orbit_eV": 5.94}, "ground_state": {"method": "r²SCAN", "program": "dft", "energy_above_hull_meV_per_atom": 28, "band_gap_eV": 4.93, "magnetic_order": "none"}, "notes_on_the_results": {"notes": ["The valence bands are as high at a point near k = (0.16, −0.14, 0.31), to within 0.01 eV.", "Spin–orbit coupling doesn't change the gap in r²SCAN on this structure, and so is taken not to change HSE06's.", "The remaining notes are on the crystal's structure and ground state.", "The crystal lies 28 meV per atom above another structure of this formula, one from the Materials Project in space group C2/c.", "Another structure of this formula, one from the Materials Project in space group P2_12_12_1, lies 13 meV per atom below the crystal."], "on_the_method": {"known_error": "In our tests on crystals other than halides to which it gave 4 to 6 eV, HSE06 missed 14 measured band gaps by 0.4 eV on average, nearly always too narrow, and 28 edges of absorption by as much, either way."}}, "run_times": {"this_property": ["HSE06 single point with band energies (30 atoms, 12 k-points, bands at 7 k-points): 46 s on 16 vCPUs (AMD EPYC).", "r²SCAN+SOC single point with band energies (30 atoms, 24 k-points, with a search for the band edges over many further k-points): 35 s on 16 vCPUs (AMD EPYC).", "Together these used 22 vCPU-minutes.", "Of these, the runs added for a study of the band edges with spin–orbit coupling (methods run: r²SCAN+SOC) used 9.3 vCPU-minutes.", "A calculation may also rest on runs that weren't added for it."]}}